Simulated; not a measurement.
{"material": "Hf0.5Zr0.5O2 with Ga on 12.5% of the cation sites and compensating vacancies on 3.12% of the O sites, as a (001) film at -2% biaxial strain", "series": ["Hf0.5Zr0.5O2 with 2n Ga on cation sites and n anion vacancies, in a cell of 32 formula units, as a (001) film at -2% strain: the number n changes", "Hf0.5Zr0.5O2 with 4 X on cation sites and 2 anion vacancies, in a cell of 32 formula units, as a (001) film at -2% strain: the element X changes", "Hf0.5Zr0.5O2 with 4 Ga on cation sites and 2 anion vacancies, in a cell of 32 formula units, as a (001) film: the strain changes", "Fluorite oxides with 4 Ga on cation sites and 2 anion vacancies, in a cell of 32 formula units, as a (001) film at -2% strain: the host changes"], "method": "Plane-wave PAW DFT in our DFT code, with static nuclei, in a neutral periodic cell of 32 formula units, Hf14Zr14Ga4O62. Structures were searched with the learned potential PET-MAD, which also proposed the steps, and relaxed on r²SCAN+rVV10's forces at the k-point (¼, ¼, ¼). Values in r²SCAN, PBEsol and LDA are each relaxed again in that functional, on its own lattice, and HSE06's are single points on the r²SCAN+rVV10 structures. Energies, gaps and charges are taken on four k-points that include Γ, after a search for lower electronic states, which also tries spin in the main method, and in the others if the gap is narrow. A gap is between the last filled and the first empty level there, a defect's included. The smooth cutoff is centred at 570 eV, or 510 eV in HSE06. The film is a bulk cell with no surfaces, whose plane is held at this strain from the same composition's stress-free polar phase (positive is tensile). It can stretch and shear out of that plane. The polar phase's long axis is a, its polar and spacer layers alternate along b, and its polar axis is c. Space groups are those of the pure oxides. The starting state was tested for a plateau by relaxing its atoms further, towards 0.001 eV/Å, and then its cell if they moved, and any fall of over 0.5 meV per formula unit was kept. The reversed states and any minimum on a route weren't tested so. The cations are in one fixed quasi-random arrangement. Coordinations are Hoppe's effective ones, with their weighted bond lengths. The dopants' and vacancies' sites aren't searched again in the reversed state, so it can differ in energy. Uniform reversal is a climbing elastic band on which the rows of anions along c are held in step, as is the ions' net shift along a and b. The atoms are otherwise free. A barrier is its top over the starting state. That top wasn't tested for a second unstable direction, so a lower way may lie beside it. The polarisation is half the charge that a reversal moves along c, by Berry phases. Those phases, and the images' and the reversed state's energies, are at (¼, ¼, ¼). The steepest slope is the field along c at which the band's own path would run downhill throughout. Nothing is relaxed in a field, so it only estimates the intrinsic coercive field. Real films switch by nuclei and moving walls, at lower fields. The free path holds no atoms, and its barrier depends on the cell's size. It was searched with PET-MAD, on which its way between the saddles rests. The other methods have only the saddle that is highest in the main one.", "known_errors": ["The checks against measurements give mean differences, for r²SCAN+rVV10 unless another method is named. Our marks were set beforehand. A value's is in brackets, and changes between compositions or stresses have to be within 50% of their size, with 80% going the right way.", "The polarisation by the tetragonal route, against spontaneous ones inferred from Y-doped HfO2 films: 12% off on 3 values (mark 20%). This met our marks.", "That polarisation, against √3 times the remanent one of (111) HfO2 films with Ce, Y or Zr: 2.1 times as large on 5 values (mark 20%); the changes are 46% off; 2 of 2 go the right way. This missed our marks. A remanent value counts only the part of a film that is polar and switches.", "The steepest slope of a uniform reversal's energy against its polarisation, on the route where it's least, against the coercive fields along c of (111) HfO2 films with Ce, Y or Zr: 7.7 times as large on 5 values (mark 50%). This missed our marks. Films switch by nuclei and moving walls.", "Barriers have no measured values. Other dopants weren't checked, nor the effects of vacancies or strain.", "VASP's r²SCAN+rVV10 differs by 4% on 22 barriers (of 74 meV per formula unit on average).", "In undoped crystals, on 24 barriers (of 106 meV per formula unit on average), the differences from the RPA are 5% for r²SCAN+rVV10, 7% for r²SCAN, 5% for PBEsol, 9% for LDA and 12% for HSE06.", "The free path is searched twice, the second time harder, and the lower sound one is kept. ", "Our DFT code warns that the Berry phases' mesh is coarse, but 2×2×4 k-points changed 15 polarisations by 0.3% at most.", "Another quasi-random arrangement of the dopants changed 48 uniform barriers by 11% on average, and 37 meV per formula unit at most."], "doubts": ["Some of these results are doubtful; see the notes after them."], "starting_state": {"r²SCAN+rVV10": {"a_b_c_A": [5.146, 4.915, 5.125], "angles_deg": [89.7, 89.4, 90.0], "volume_per_cation_site_A3": 32.4, "by_element": {"Ga": {"coordination": 5.1, "bond_A": 1.955, "bader_charge_e": 2.01}, "Hf": {"coordination": 6.5, "bond_A": 2.106, "bader_charge_e": 2.72}, "Zr": {"coordination": 6.5, "bond_A": 2.118, "bader_charge_e": 2.68}, "O": {"coordination": 3.3, "bond_A": 2.091, "bader_charge_e": -1.35}}, "mean_anion_shifts_from_fluorite_A": {"tetragonal_along_a": 0.348, "polar_along_c": 0.255, "antipolar_along_c": 0.29}, "mean_stress_in_the_plane_GPa": -8.7}, "gap_eV": {"r²SCAN+rVV10": 4.25, "HSE06": 5.39}}, "uniform_reversal": {"by the tetragonal structure": {"motion": "The threefold oxygens go back through their fluorite sites, and the same layers end polar.", "barrier_meV_per_formula_unit": {"r²SCAN+rVV10": 102.3, "HSE06": 101.5}, "polarisation_uC_per_cm2": {"r²SCAN+rVV10": 45.9, "r²SCAN": 44.2, "PBEsol": 46.2, "LDA": 47.2}, "reversed_state's_energy_meV_per_formula_unit": {"r²SCAN+rVV10": 71.9, "r²SCAN": 74.1, "PBEsol": 68.3, "LDA": 68.0}, "no_field": "In r²SCAN+rVV10, r²SCAN, PBEsol and LDA the band takes another way, or is too irregular for one.", "r²SCAN+rVV10": {"tetragonal_minimum": "a distorted one, in which only 33% of the Hf and Zr that could have eight bonds keep them", "note": "A structure on the way lies below both polar states, so they're only metastable against it.", "anions'_mean_travel_against_the_cations_A": 0.477, "effective_charge_of_an_anion_over_that_travel_e": -2.01, "images": {"charge_switched_uC_per_cm2": [0.0, 6.8, 14.4, 21.4, 27.7, 41.1, 48.7, 50.8, 51.2, 51.8, 55.3, 60.3, 69.2, 79.6, 84.0, 87.8, 91.9], "energy_meV_per_formula_unit": [0.0, 9.9, 24.0, 32.9, 35.3, 30.9, 26.6, 11.8, -10.3, -2.8, 25.5, 55.6, 89.8, 102.6, 95.5, 80.7, 71.9], "largest_force_left_eV_per_A": 0.07}}, "top": {"r²SCAN+rVV10": {"a_b_c_A": [5.146, 4.915, 5.122], "angles_deg": [89.8, 89.4, 90.0], "volume_per_cation_site_A3": 32.39, "by_element": {"Ga": {"coordination": 5.3, "bond_A": 1.976, "bader_charge_e": 2.02}, "Hf": {"coordination": 6.4, "bond_A": 2.107, "bader_charge_e": 2.72}, "Zr": {"coordination": 6.2, "bond_A": 2.105, "bader_charge_e": 2.67}, "O": {"coordination": 3.2, "bond_A": 2.089, "bader_charge_e": -1.35}}, "mean_anion_shifts_from_fluorite_A": {"tetragonal_along_a": 0.312, "polar_along_c": -0.156, "antipolar_along_c": -0.175}, "mean_stress_in_the_plane_GPa": -9.9}, "gap_eV": {"r²SCAN+rVV10": 3.35, "HSE06": 4.46}}}, "with the layers changing roles": {"motion": "The spacer layers turn polar as the polar ones turn into spacers. Halfway is the Pbcn structure, or the tetragonal one where the antipolar shift vanishes.", "barrier_meV_per_formula_unit": {"r²SCAN+rVV10": 49.3, "r²SCAN": 51.9, "PBEsol": 47.6, "HSE06": 51.8}, "polarisation_uC_per_cm2": {"r²SCAN+rVV10": 45.3, "r²SCAN": 43.6, "PBEsol": 46.0}, "steepest_slope_as_a_field_there_and_back_MV_per_cm": {"r²SCAN+rVV10": [10.0, 24.3], "r²SCAN": [10.5, 23.0], "PBEsol": [9.0, 18.5]}, "reversed_state's_energy_meV_per_formula_unit": {"r²SCAN+rVV10": 48.4, "r²SCAN": 48.4, "PBEsol": 46.4}, "antipolar_shift_near_halfway_A": {"r²SCAN+rVV10": 0.03, "r²SCAN": 0.03, "PBEsol": 0.03}, "r²SCAN+rVV10": {"anions'_mean_travel_against_the_cations_A": 0.469, "effective_charge_of_an_anion_over_that_travel_e": -2.02, "images": {"charge_switched_uC_per_cm2": [0.0, 4.8, 10.1, 15.6, 21.7, 28.7, 36.2, 37.6, 45.5, 51.0, 52.1, 53.6, 62.8, 71.3, 81.1, 85.8, 90.0, 90.4, 90.6], "energy_meV_per_formula_unit": [0.0, 3.8, 12.5, 23.4, 34.9, 44.6, 49.5, 49.6, 47.2, 43.3, 35.9, 22.8, 27.6, 35.5, 40.3, 40.2, 42.2, 49.1, 48.4], "largest_force_left_eV_per_A": 0.07}}, "top": {"r²SCAN+rVV10": {"a_b_c_A": [5.146, 4.915, 5.091], "angles_deg": [90.3, 89.0, 90.0], "volume_per_cation_site_A3": 32.19, "by_element": {"Ga": {"coordination": 4.6, "bond_A": 1.918, "bader_charge_e": 2.01}, "Hf": {"coordination": 6.4, "bond_A": 2.112, "bader_charge_e": 2.73}, "Zr": {"coordination": 6.4, "bond_A": 2.117, "bader_charge_e": 2.67}, "O": {"coordination": 3.1, "bond_A": 2.088, "bader_charge_e": -1.35}}, "mean_anion_shifts_from_fluorite_A": {"tetragonal_along_a": 0.287, "polar_along_c": 0.056, "antipolar_along_c": 0.06}, "mean_stress_in_the_plane_GPa": -8.8}, "gap_eV": {"r²SCAN+rVV10": 3.79, "HSE06": 4.85}}}, "across the cation planes": {"motion": "The threefold oxygens go on through a plane of cations, by the Pbcm structure. That moves charge the opposite way to the other two routes.", "barrier_meV_per_formula_unit": {"r²SCAN+rVV10": 115.6, "r²SCAN": 126.5, "PBEsol": 113.0, "LDA": 110.6, "HSE06": 135.8}, "polarisation_uC_per_cm2": {"r²SCAN+rVV10": 75.1, "r²SCAN": 75.8, "PBEsol": 74.6, "LDA": 75.8}, "steepest_slope_as_a_field_there_and_back_MV_per_cm": {"r²SCAN+rVV10": [13.8, 11.3], "r²SCAN": [14.8, 12.2], "PBEsol": [13.4, 11.7], "LDA": [13.8, 11.6]}, "reversed_state's_energy_meV_per_formula_unit": {"r²SCAN+rVV10": 18.6, "r²SCAN": 17.8, "PBEsol": 17.3, "LDA": 18.9}, "r²SCAN+rVV10": {"anions'_mean_travel_against_the_cations_A": 0.793, "effective_charge_of_an_anion_over_that_travel_e": -1.98, "images": {"charge_switched_uC_per_cm2": [0.0, 8.1, 18.6, 30.7, 44.1, 58.1, 74.9, 88.4, 103.6, 117.0, 129.0, 140.7, 150.2], "energy_meV_per_formula_unit": [0.0, 11.0, 40.0, 67.5, 92.5, 105.6, 110.0, 115.8, 104.6, 77.3, 51.9, 30.7, 18.6], "largest_force_left_eV_per_A": 0.04}}, "top": {"r²SCAN+rVV10": {"a_b_c_A": [5.146, 4.915, 5.101], "angles_deg": [90.2, 90.7, 90.0], "volume_per_cation_site_A3": 32.25, "by_element": {"Ga": {"coordination": 4.9, "bond_A": 1.961, "bader_charge_e": 1.99}, "Hf": {"coordination": 6.5, "bond_A": 2.119, "bader_charge_e": 2.71}, "Zr": {"coordination": 6.1, "bond_A": 2.109, "bader_charge_e": 2.66}, "O": {"coordination": 3.1, "bond_A": 2.083, "bader_charge_e": -1.34}}, "mean_anion_shifts_from_fluorite_A": {"tetragonal_along_a": 0.352, "polar_along_c": 0.713, "antipolar_along_c": 0.692}, "mean_stress_in_the_plane_GPa": -4.0}, "gap_eV": {"r²SCAN+rVV10": 4.09, "HSE06": 5.18}}}}, "easiest_uniform_route": {"r²SCAN+rVV10": "with the layers changing roles", "r²SCAN": "with the layers changing roles", "PBEsol": "with the layers changing roles", "HSE06": "with the layers changing roles"}, "lowest_free_path_found": {"search": "PET-MAD relaxed 14 paths, towards 3 reversed states. The one that was kept, by its r²SCAN+rVV10 top, began as the route across the cation planes, taken by single rows of oxygen. It has 9 high summits in PET-MAD, of which r²SCAN+rVV10 refined 2.", "barrier_meV_per_formula_unit": {"r²SCAN+rVV10": 29.4, "r²SCAN": 38.4, "PBEsol": 29.2, "HSE06": 40.9}, "PET-MAD": {"deepest_well_on_the_way_under_both_polar_states_meV_per_formula_unit": 9}, "r²SCAN+rVV10": {"barrier_eV_per_cell": 0.94, "barrier_over_the_lowest_uniform_one": 0.6, "rows_of_oxygen_at_the_top": {"under a fifth of the way": 0, "on their way": 5, "over four fifths of the way": 3}}, "top": {"r²SCAN+rVV10": {"a_b_c_A": [5.146, 4.915, 5.115], "angles_deg": [91.5, 90.3, 90.0], "volume_per_cation_site_A3": 32.33, "by_element": {"Ga": {"coordination": 5.1, "bond_A": 1.961, "bader_charge_e": 2.0}, "Hf": {"coordination": 6.6, "bond_A": 2.116, "bader_charge_e": 2.72}, "Zr": {"coordination": 6.6, "bond_A": 2.138, "bader_charge_e": 2.68}, "O": {"coordination": 3.3, "bond_A": 2.102, "bader_charge_e": -1.35}}, "mean_anion_shifts_from_fluorite_A": {"tetragonal_along_a": 0.246, "polar_along_c": 0.76, "antipolar_along_c": 0.752}, "mean_stress_in_the_plane_GPa": -4.3}, "gap_eV": {"r²SCAN+rVV10": 3.83, "HSE06": 4.97}}}, "changes": {"from": "Hf0.5Zr0.5O2 with Ga on 12.5% of the cation sites and compensating vacancies on 3.12% of the O sites, as a (001) film at 0% biaxial strain", "the barrier to uniform reversal across the cation planes, in meV per formula unit": {"r²SCAN+rVV10": -31.8, "r²SCAN": -34.6, "PBEsol": -30.9, "LDA": -26.9, "HSE06": -38.5, "methods_agree_on_the_sign": "yes", "note": "The other case's record lists a doubt on this."}, "the barrier on the lowest free path found, in meV per formula unit": {"r²SCAN+rVV10": -38.2, "r²SCAN": -34.3, "PBEsol": -33.0, "HSE06": -34.9, "methods_agree_on_the_sign": "yes among these, but there is no value in LDA", "note": "The other case's record lists a doubt on this."}, "the polarisation that reverses across the cation planes, in μC/cm²": {"r²SCAN+rVV10": -1.2, "r²SCAN": -1.7, "PBEsol": -1.0, "LDA": 0.2, "methods_agree_on_the_sign": "too close to tell", "note": "The other case's record lists a doubt on this."}}, "r²SCAN+rVV10_structure_at_the_top_with_the_layers_changing_roles": {"cell_A": [[10.293, 0.0, 0.0], [0.0, 9.829, 0.0], [0.184, -0.048, 10.181]], "fractional_positions": {"Ga": "0.9947 0.9965 0.0136; 0.2399 0.5035 0.2642; 0.5179 0.4971 0.5223; 0.4931 0.7247 0.7334", "Hf": "0.0081 0.0046 0.5072; 0.9972 0.2405 0.7657; 0.0021 0.4998 0.5093; 0.9931 0.7521 0.2570; 0.2514 0.2656 0.5093; 0.2464 0.7383 0.4998; 0.5072 0.2680 0.2843; 0.4914 0.2472 0.7617; 0.5019 0.5133 0.0114; 0.5015 0.7384 0.2769; 0.7440 0.0016 0.7683; 0.7492 0.2557 0.0082; 0.7576 0.2456 0.5155; 0.7443 0.7557 0.0045", "Zr": "0.9945 0.2400 0.2523; 0.0036 0.4977 0.0137; 0.9870 0.7475 0.7554; 0.2552 0.0150 0.2606; 0.2463 0.0142 0.7573; 0.2606 0.2660 0.0308; 0.2447 0.5036 0.7589; 0.2499 0.7372 0.0249; 0.5070 0.0226 0.0303; 0.5098 0.9980 0.5139; 0.7461 0.9972 0.2629; 0.7495 0.5000 0.2598; 0.7452 0.5025 0.7603; 0.7502 0.7466 0.5163", "O": "0.1503 0.1303 0.1417; 0.1085 0.1407 0.3893; 0.1481 0.1364 0.6349; 0.0927 0.0887 0.8823; 0.1012 0.3753 0.1423; 0.1617 0.4036 0.3983; 0.0927 0.3822 0.6460; 0.1516 0.3739 0.8953; 0.1507 0.6217 0.1496; 0.0901 0.6488 0.4000; 0.1423 0.6295 0.6369; 0.1025 0.6508 0.8922; 0.0884 0.8690 0.1121; 0.1533 0.8884 0.3853; 0.0995 0.8868 0.6505; 0.4002 0.1499 0.1580; 0.3564 0.1257 0.4017; 0.3984 0.1019 0.6529; 0.3504 0.1090 0.9055; 0.3509 0.4056 0.1530; 0.4146 0.3766 0.4247; 0.3366 0.3497 0.6688; 0.4079 0.3653 0.9074; 0.4087 0.6652 0.1177; 0.3354 0.6329 0.3551; 0.3953 0.6110 0.6142; 0.3495 0.6199 0.8868; 0.3342 0.9126 0.0870; 0.3972 0.8690 0.4033; 0.3386 0.8398 0.7180; 0.6503 0.1342 0.1408; 0.6071 0.1231 0.3912; 0.6469 0.1229 0.6403; 0.6008 0.1489 0.8944; 0.5971 0.3879 0.1490; 0.6640 0.3661 0.3895; 0.5940 0.3757 0.6457; 0.6550 0.4029 0.9082; 0.6489 0.6330 0.1344; 0.5961 0.6085 0.3879; 0.6455 0.6178 0.6296; 0.5921 0.6498 0.8736; 0.5800 0.8917 0.1628; 0.6476 0.8690 0.3958; 0.5902 0.8677 0.6490; 0.6428 0.9022 0.9123; 0.8989 0.1053 0.1305; 0.8571 0.1209 0.3870; 0.8995 0.1189 0.6361; 0.8440 0.1371 0.8771; 0.8525 0.3628 0.1439; 0.9090 0.3681 0.3942; 0.8475 0.3663 0.6476; 0.9033 0.3766 0.8928; 0.9011 0.6134 0.1422; 0.8490 0.6226 0.3883; 0.8923 0.6198 0.6379; 0.8489 0.6293 0.8873; 0.8326 0.8517 0.1561; 0.9021 0.8745 0.3965; 0.8435 0.8686 0.6505; 0.9027 0.8809 0.8992"}}, "notes_on_the_results": {"doubts": ["In LDA, the reversed state of the route with the layers changing roles relaxed to a structure nearer to the tetragonal phase. It ended 0.28 Å rms from the pure tetragonal phase, with 1 atom over 0.7 Å from its sites, and 12% of the way to the antipolar phase.", "On the route across the cation planes, in r²SCAN+rVV10, r²SCAN, PBEsol and LDA, an atom ends on another site than its own, as when it fills a vacancy. That hop is part of the route's energies and of the charge that it moves.", "In LDA no saddle was found near the free path's top, so it has no value there."]}, "run_times": ["tighter r²SCAN+rVV10 relaxations of the phases in our DFT code, 6 runs (94 atoms): 49 to 101 s each on 8 vCPUs (AMD EPYC, AMD EPYC 9755).", "one route's r²SCAN+rVV10 relaxations and elastic bands in our DFT code, with starts and steps from PET-MAD, 4 runs (94 atoms): 643 to 2,272 s each on 8 vCPUs (AMD EPYC 9755).", "a search for paths with PET-MAD, and its r²SCAN+rVV10 saddles in our DFT code, 2 runs (94 atoms): 1,442 to 2,128 s each on 16 vCPUs (AMD EPYC 9755, Intel Xeon 6975P-C).", "r²SCAN+rVV10 single points in our DFT code, with a search for lower electronic states and Bader charges (94 atoms): 1,807 s on 8 vCPUs (AMD EPYC 9755).", "the phases, bands and saddle relaxed again in r²SCAN, in our DFT code, with steps from PET-MAD (94 atoms): 2,555 s on 8 vCPUs (AMD EPYC 9755).", "tighter r²SCAN relaxations of the phases in our DFT code (94 atoms): 279 s on 8 vCPUs (AMD EPYC 9755).", "r²SCAN single points in our DFT code, with a search for lower electronic states (94 atoms): 1,059 s on 8 vCPUs (AMD EPYC 9755).", "the phases, bands and saddle relaxed again in PBEsol, in our DFT code, with steps from PET-MAD (94 atoms): 2,199 s on 8 vCPUs (AMD EPYC 9755).", "tighter PBEsol relaxations of the phases in our DFT code (94 atoms): 234 s on 8 vCPUs (AMD EPYC 9755).", "PBEsol single points in our DFT code, with a search for lower electronic states (94 atoms): 200 s on 8 vCPUs (AMD EPYC 9755).", "the phases, bands and saddle relaxed again in LDA, in our DFT code, with steps from PET-MAD (94 atoms): 2,112 s on 8 vCPUs (AMD EPYC 9755).", "tighter LDA relaxations of the phases in our DFT code (94 atoms): 265 s on 8 vCPUs (AMD EPYC 9755).", "LDA single points in our DFT code, with a search for lower electronic states (94 atoms): 155 s on 8 vCPUs (AMD EPYC 9755).", "HSE06 single points in our DFT code, with a search for lower electronic states, 2 runs (94 atoms): 14 to 71 s each on one H100.", "r²SCAN+rVV10 single points in our DFT code, with a search for lower electronic states and Berry phases (94 atoms): 3,148 s on 8 vCPUs (Intel Xeon 6975P-C).", "r²SCAN single points in our DFT code, with a search for lower electronic states and Berry phases (94 atoms): 3,467 s on 8 vCPUs (AMD EPYC 9755).", "PBEsol single points in our DFT code, with a search for lower electronic states and Berry phases (94 atoms): 833 s on 8 vCPUs (AMD EPYC 9755).", "LDA single points in our DFT code, with a search for lower electronic states and Berry phases (94 atoms): 366 s on 8 vCPUs (AMD EPYC 9755)."]}